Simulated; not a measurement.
{"material": "amorphous C₅₈H₄₂ at 1.821 g/cm³", "family": "covalent amorphous films", "design": {"base": "C", "second": "H", "second_percent": 42, "third": null, "third_percent": 0, "fourth": null, "fourth_percent": 0, "packing": 74}, "nominal_atomic_percent": {"C": 58.0, "H": 42.0}, "method": "One cell of this glass, which learned potentials quenched from the melt and DFT then relaxed. One cell's values scatter about the glass's. Springs hindered gas molecules from forming while it was hot, and where there is Si they also hinder any O from bonding to C or H. The density is an input. So fast a quench leaves far more dangling bonds than a real film has, and the composition may really crystallise or unmix. VASP then calculated the cells in r²SCAN+rVV10 at one k-point, without spin. A cell counts as relaxed if no force is over 0.15 eV/Å. A learned potential proposes how the ions follow a strain or a field, and directions in which it slides are pinned. That can leave one cell's modulus a fifth too high. The moduli are Voigt's averages, an upper bound. Neighbours are counted within 0.4 Å of the sum of their covalent radii but not across four-membered rings, and their means are over the atoms other than hydrogen. The mean bond length averages each kind of bond's median, and leaves out bonds to hydrogen. The formation energy is from the elements' crystals and molecules, whose runs had their own cutoff and k-meshes, with no correction. The electrons' responses are plain r²SCAN's. The spectrum is of independent electrons on a finer mesh, with the empty bands raised by HSE06's shift. The index is at 633 nm, from ε∞ in a finite field, with that spectrum's dispersion. A defect's absorption can pull a cell's index below √ε∞.", "check_against_measurements": {"summary": "Against measurements on deposited films, at their measured densities, this method's mean error, and its root-mean-square error in a change, were: Young's modulus 15% high and 31% (9 cases, and 4 with no value); index 31% high and 76% (10 cases, and 7 with no value); dielectric constant κ 4% low and 23% (13 cases, and 1 with no value). Over amorphous materials of all sorts, they were 1% high and 2% for 50 bond lengths, and 1% high and 13% for 53 coordination numbers. The index did no better than predicting no change. No formation energy or thermal conductivity was compared.", "properties": {"Young's modulus": {"bar": "missed, with an error in a change of 31%, against a bar of 22% and 143% for predicting no change", "least_change_taken_as_resolved": "37%"}, "dielectric constant κ": {"bar": "missed, with an error in a change of 23%, against a bar of 15% and 40% for predicting no change", "least_change_taken_as_resolved": "27%"}, "mean bond length": {"bar": "missed, with an error in a change of 2.7% among films, against a bar of 2% and 22% for predicting no change", "least_change_taken_as_resolved": "4%"}, "mean coordination number": {"bar": "missed, with an error in a change of 13% (15% among films), against a bar of 10% and 69% for predicting no change", "least_change_taken_as_resolved": "17%"}}, "failed": {"refractive index": "an error in a change of 76%, against a bar of 3.5% and 18% for predicting no change"}}, "atoms_in_the_cell": {"C": 83, "H": 60}, "density_g_per_cm3": 1.821, "youngs_modulus_gpa": 143.554, "mean_coordination": 3.398, "mean_bond_length_angstrom": 1.47, "formation_energy_ev_per_atom": 0.132, "pressure_gpa": 5.284, "bulk_modulus_gpa": 101.299, "shear_modulus_gpa": 56.794, "hse06_gap_between_levels_at_gamma_ev": 0.313, "failures": ["It gave no response to a field. Its gap in r²SCAN is under 0.25 eV, which is too narrow for a finite field."], "structure_from_the_learned_potential": {"cubic_cell_side_angstrom": 9.879, "positions_angstrom": {"C": [[8.073, 5.754, 4.64], [0.215, 6.341, 0.74], [1.694, 7.175, 6.296], [8.22, 6.837, 5.389], [5.015, 8.962, 3.674], [0.151, 9.758, 4.749], [6.607, 3.509, 0.723], [1.425, 9.007, 2.351], [3.743, 2.995, 3.435], [4.249, 2.217, 7.836], [4.628, 2.503, 4.303], [9.384, 5.086, 1.172], [7.083, 3.621, 8.043], [5.069, 3.138, 5.583], [0.644, 4.999, 7.238], [6.033, 6.504, 8.42], [0.342, 9.267, 0.144], [1.644, 6.2, 0.214], [2.193, 9.012, 3.521], [2.348, 8.45, 6.721], [8.965, 5.516, 3.512], [1.481, 3.827, 7.711], [8.437, 5.336, 2.286], [7.288, 9.282, 9.779], [9.127, 5.019, 7.806], [1.982, 2.112, 5.88], [8.074, 9.264, 8.613], [5.221, 9.416, 8.517], [5.333, 2.182, 6.757], [2.232, 9.583, 5.961], [6.574, 6.291, 0.854], [6.37, 5.546, 9.475], [3.51, 2.336, 2.106], [3.445, 6.848, 4.168], [2.699, 7.601, 8.896], [3.419, 1.012, 7.635], [8.607, 3.634, 8.048], [0.048, 9.234, 2.463], [2.435, 4.993, 0.737], [5.558, 6.075, 7.071], [6.155, 4.214, 1.934], [9.262, 9.219, 1.26], [9.588, 2.238, 1.593], [6.669, 2.302, 7.442], [6.966, 5.504, 2.082], [5.42, 8.519, 6.152], [2.464, 7.535, 0.478], [7.833, 9.532, 3.635], [5.977, 9.106, 7.361], [0.976, 2.419, 2.351], [3.795, 9.706, 8.212], [9.555, 8.855, 8.696], [4.857, 7.125, 6.193], [2.405, 6.268, 5.206], [7.151, 9.326, 2.43], [1.368, 6.254, 7.42], [1.251, 5.411, 4.765], [6.589, 4.169, 9.375], [4.766, 6.499, 4.803], [1.518, 9.47, 4.695], [1.864, 6.522, 8.631], [2.042, 3.603, 0.338], [5.142, 9.356, 1.129], [5.859, 9.413, 9.784], [2.971, 8.572, 7.985], [1.614, 3.329, 6.418], [1.733, 8.822, 0.874], [7.915, 9.7, 6.07], [2.164, 2.495, 1.374], [0.507, 5.785, 3.721], [0.768, 4.422, 5.776], [8.329, 2.335, 1.987], [7.149, 9.544, 4.893], [7.895, 9.251, 1.202], [1.706, 3.197, 8.963], [5.785, 9.047, 4.887], [3.578, 8.324, 3.529], [9.259, 0.482, 5.882], [7.397, 9.363, 7.343], [9.25, 9.517, 3.632], [2.522, 0.985, 6.518], [5.713, 9.232, 2.421], [7.209, 2.197, 0.984]], "H": [[4.329, 3.878, 5.877], [3.682, 3.135, 7.762], [8.073, 2.544, 3.021], [9.82, 0.592, 6.796], [6.892, 7.179, 8.328], [5.995, 3.688, 5.371], [6.816, 4.357, 7.303], [2.449, 5.053, 1.83], [9.047, 1.513, 5.557], [7.426, 2.076, 6.696], [3.643, 1.266, 2.277], [5.262, 7.145, 8.863], [5.66, 6.856, 1.085], [0.254, 7.004, 1.592], [3.31, 6.214, 3.287], [7.576, 7.11, 6.205], [8.892, 4.596, 0.348], [9.736, 2.059, 0.534], [3.026, 5.596, 5.801], [7.584, 1.738, 0.076], [5.612, 6.81, 4.201], [6.229, 3.579, 2.809], [3.87, 7.151, 6.624], [1.152, 1.563, 3.005], [3.479, 5.147, 0.415], [9.701, 3.999, 5.428], [7.247, 5.067, 4.792], [0.252, 9.259, 7.876], [6.736, 1.51, 8.18], [4.075, 9.422, 1.033], [6.439, 1.544, 1.404], [9.579, 7.782, 8.506], [0.971, 6.515, 3.069], [1.68, 2.114, 8.85], [3.666, 8.067, 2.483], [4.701, 2.188, 8.828], [5.134, 1.577, 4.041], [8.964, 2.995, 7.241], [9.478, 6.871, 0.03], [0.25, 4.398, 1.539], [5.111, 4.532, 1.85], [9.011, 3.202, 8.961], [0.933, 3.296, 3.004], [6.363, 5.664, 6.478], [4.828, 5.421, 4.891], [2.43, 9.604, 0.56], [4.307, 2.602, 1.406], [3.209, 3.911, 3.673], [3.333, 7.368, 1.111], [7.301, 7.082, 0.648], [9.086, 5.625, 8.697], [4.83, 5.271, 7.2], [1.659, 1.959, 4.863], [9.008, 7.531, 5.15], [5.319, 1.182, 6.325], [0.539, 0.453, 9.861], [6.583, 6.042, 2.945], [0.754, 7.466, 5.828], [2.088, 1.582, 0.778], [8.493, 5.511, 7.082]]}}, "structure_relaxed_by_dft": {"cubic_cell_side_angstrom": 9.879, "positions_angstrom": {"C": [[8.102, 5.783, 4.632], [0.218, 6.341, 0.731], [1.695, 7.164, 6.282], [8.237, 6.886, 5.355], [5.04, 8.952, 3.666], [0.174, 9.777, 4.75], [6.574, 3.51, 0.738], [1.445, 9.018, 2.351], [3.711, 2.979, 3.452], [4.249, 2.217, 7.846], [4.622, 2.491, 4.301], [9.388, 5.078, 1.157], [7.058, 3.617, 8.048], [5.086, 3.121, 5.576], [0.614, 5.006, 7.231], [6.096, 6.502, 8.387], [0.367, 9.281, 0.137], [1.653, 6.187, 0.219], [2.217, 9.018, 3.518], [2.351, 8.444, 6.709], [8.98, 5.526, 3.491], [1.445, 3.829, 7.708], [8.437, 5.33, 2.271], [7.303, 9.286, 9.778], [9.094, 5.046, 7.8], [1.982, 2.101, 5.9], [8.084, 9.287, 8.614], [5.234, 9.397, 8.525], [5.328, 2.165, 6.761], [2.241, 9.578, 5.963], [6.549, 6.3, 0.872], [6.365, 5.554, 9.469], [3.476, 2.329, 2.114], [3.455, 6.833, 4.153], [2.722, 7.587, 8.887], [3.416, 1.005, 7.661], [8.581, 3.651, 8.031], [0.068, 9.254, 2.465], [2.42, 4.972, 0.762], [5.606, 6.071, 7.041], [6.138, 4.221, 1.966], [9.281, 9.24, 1.256], [9.532, 2.249, 1.611], [6.661, 2.287, 7.452], [6.962, 5.501, 2.088], [5.421, 8.519, 6.148], [2.48, 7.52, 0.477], [7.847, 9.577, 3.632], [5.989, 9.109, 7.357], [0.929, 2.427, 2.369], [3.809, 9.693, 8.214], [9.574, 8.876, 8.687], [4.858, 7.115, 6.191], [2.417, 6.248, 5.197], [7.171, 9.333, 2.43], [1.376, 6.241, 7.417], [1.255, 5.404, 4.757], [6.559, 4.17, 9.386], [4.778, 6.491, 4.794], [1.535, 9.481, 4.693], [1.886, 6.5, 8.624], [2.018, 3.579, 0.342], [5.158, 9.388, 1.131], [5.869, 9.413, 9.788], [2.985, 8.559, 7.98], [1.6, 3.337, 6.427], [1.753, 8.817, 0.867], [7.935, 9.695, 6.068], [2.121, 2.475, 1.389], [0.528, 5.77, 3.693], [0.743, 4.429, 5.773], [8.275, 2.333, 2.024], [7.158, 9.57, 4.89], [7.917, 9.257, 1.202], [1.685, 3.187, 8.968], [5.812, 9.037, 4.886], [3.592, 8.315, 3.525], [9.277, 0.491, 5.887], [7.404, 9.372, 7.34], [9.265, 9.545, 3.63], [2.502, 0.985, 6.547], [5.731, 9.232, 2.421], [7.157, 2.188, 1.011]], "H": [[4.379, 3.9, 5.862], [3.682, 3.14, 7.778], [8.025, 2.537, 3.063], [9.836, 0.606, 6.805], [6.972, 7.162, 8.297], [6.042, 3.627, 5.354], [6.769, 4.347, 7.307], [2.406, 5.019, 1.857], [9.057, 1.53, 5.571], [7.42, 2.07, 6.701], [3.635, 1.258, 2.268], [5.344, 7.189, 8.807], [5.605, 6.802, 1.117], [0.248, 7.005, 1.586], [3.315, 6.195, 3.27], [7.595, 7.157, 6.177], [8.915, 4.572, 0.328], [9.668, 2.083, 0.545], [3.037, 5.58, 5.803], [7.552, 1.728, 0.112], [5.624, 6.82, 4.198], [6.224, 3.584, 2.841], [3.879, 7.099, 6.635], [1.102, 1.579, 3.039], [3.476, 5.105, 0.465], [9.673, 4.005, 5.419], [7.294, 5.078, 4.824], [0.273, 9.283, 7.867], [6.727, 1.501, 8.198], [4.086, 9.447, 1.042], [6.363, 1.547, 1.415], [9.585, 7.801, 8.488], [1.01, 6.481, 3.029], [1.639, 2.1, 8.838], [3.671, 8.059, 2.477], [4.703, 2.198, 8.841], [5.14, 1.573, 4.016], [8.926, 3.023, 7.206], [9.487, 6.874, 0.013], [0.259, 4.402, 1.538], [5.089, 4.536, 1.905], [9.01, 3.201, 8.93], [0.891, 3.316, 3.01], [6.411, 5.681, 6.427], [4.857, 5.408, 4.868], [2.467, 9.59, 0.564], [4.259, 2.628, 1.403], [3.164, 3.889, 3.709], [3.347, 7.35, 1.118], [7.247, 7.116, 0.674], [9.074, 5.641, 8.704], [4.893, 5.25, 7.178], [1.661, 1.94, 4.879], [9.013, 7.59, 5.099], [5.321, 1.163, 6.329], [0.569, 0.471, 9.861], [6.598, 6.043, 2.959], [0.752, 7.454, 5.812], [2.036, 1.555, 0.803], [8.455, 5.554, 7.087]]}}, "run_times": ["melt and quenches on learned NEPs in LAMMPS, and an anneal on PET-MAD-S 1.6, 6 runs (142 to 143 atoms): 5,370 to 9,064 s each on 4 vCPUs (AMD EPYC, Intel Xeon).", "r²SCAN+rVV10 relaxation in VASP, 5 runs (142 to 143 atoms): 400 to 888 s each on 16 vCPUs (AMD EPYC).", "a step, with no result, 3 runs: 49 to 3,468 s each on 16 vCPUs (AMD EPYC, Intel Xeon).", "r²SCAN+rVV10 elastic constants in VASP, 5 runs (142 to 143 atoms): 549 to 1,435 s each on 16 vCPUs (AMD EPYC, Intel Xeon).", "HSE06 levels in VASP, 3 runs (143 atoms): 138 to 571 s each on 16 vCPUs (AMD EPYC, Intel Xeon).", "r²SCAN optical spectrum in VASP, 3 runs (143 atoms): 264 to 379 s each on 16 vCPUs (AMD EPYC, Intel Xeon)."]}